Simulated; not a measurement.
{"formula": "SrGe3Se4", "space_group": "Pm", "property": "electric field gradients and quadrupole couplings", "method": {"name": "r²SCAN+rVV10", "program": "dft", "known_error": "In our tests on 74 crystals, 83 quadrupole couplings of various elements lay typically 10% from the measured ones, and within 25% four times in five, though small ones can be far off."}, "notes": ["The gradients are for atoms at rest. Vzz is the tensor's principal value of largest size. A coupling is the size of eQVzz/h, for the isotope's tabulated quadrupole moment Q (Stone, IAEA, INDC(NDS)-0833, 2021). A site's number counts its element's sites in the structure's order."], "caution": "Some of these results are doubtful; see the notes after them.", "values": {"sites": {"Sr": {"Vzz_1e21_V_per_m2": 4.76, "asymmetry": 0.84, "isotope": "87Sr", "quadrupole_coupling_size_MHz": 35.1, "highest_NQR_line_MHz": 5.5}, "Ge1": {"Vzz_1e21_V_per_m2": -5.27, "asymmetry": 0.77, "Vzz_axis": "along a", "isotope": "73Ge", "quadrupole_coupling_size_MHz": 25.0, "highest_NQR_line_MHz": 3.95}, "Ge2": {"Vzz_1e21_V_per_m2": -8.98, "asymmetry": 0.04, "Vzz_axis": "at 27° to its shortest bond (to Se)", "isotope": "73Ge", "quadrupole_coupling_size_MHz": 42.6, "highest_NQR_line_MHz": 7.1}, "Ge3": {"Vzz_1e21_V_per_m2": -10.5, "asymmetry": 0.15, "Vzz_axis": "at 36° to its shortest bond (to Se)", "isotope": "73Ge", "quadrupole_coupling_size_MHz": 49.7, "highest_NQR_line_MHz": 8.27}, "Se1": {"Vzz_1e21_V_per_m2": -25.4, "asymmetry": 0.43}, "Se2": {"Vzz_1e21_V_per_m2": -14.9, "asymmetry": 0.13}, "Se3": {"Vzz_1e21_V_per_m2": 24.3, "asymmetry": 0.29}, "Se4": {"Vzz_1e21_V_per_m2": -16.4, "asymmetry": 0.26}}}, "structure": {"cell": {"a": 4.351, "b": 3.996, "c": 11.337, "beta": 89.88}, "sites": [["Sr", "1a", 0, 0, 0], ["Ge", "1a", 0.22, 0, 0.4945], ["Ge", "1b", 0.5485, 0.5, 0.2872], ["Ge", "1b", 0.8113, 0.5, 0.7707], ["Se", "1a", 0.4437, 0, 0.7726], ["Se", "1a", 0.9353, 0, 0.2883], ["Se", "1b", 0.4992, 0.5, 0.07], ["Se", "1b", 0.8715, 0.5, 0.5558]], "relaxed_in": "r²SCAN+rVV10", "starting_structure": "a calculated one from the Open Quantum Materials Database"}, "ground_state": {"method": "r²SCAN+rVV10", "program": "dft", "energy_above_hull_meV_per_atom": 76, "magnetic_order": "none"}, "notes_on_the_results": {"notes": ["By Löwdin's projections, Ge1's p orbital along the axis of Vzz holds 0.73 electrons, and the two across it 0.61 each on average; Ge2's p orbital along the axis of Vzz holds 0.78 electrons, and the two across it 0.63 each on average; Ge3's p orbital along the axis of Vzz holds 0.86 electrons, and the two across it 0.66 each on average. These counts move charge from anions to cations, so they compare only between sites with like neighbours, and to about 0.03 electron. In our tests such counts followed large changes of a gradient, but not always those of about 10%.", "Where the asymmetry is near 1, Vzz's sign and axis say little.", "The remaining notes are on the crystal's structure and ground state.", "At its size, the gap in r²SCAN+rVV10 is typically 20 to 40% too narrow, by our tests, and can be under half the real one."]}, "run_times": {"this_property": ["r²SCAN+rVV10 single point with electric field gradients (8 atoms, 196 k-points): 30 s on 4 vCPUs (AMD EPYC).", "r²SCAN+rVV10 single point (8 atoms, 196 k-points): 39 s on 4 vCPUs (AMD EPYC).", "Together these used 4.6 vCPU-minutes."]}}